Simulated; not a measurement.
{"formula": "CePdZn", "space_group": "P-62m", "property": "altermagnetism and spin splitting", "method": {"name": "r²SCAN", "program": "dft", "known_error": "Its classing of a given order agreed with a second analysis for all 137 antiferromagnets in our tests, so it is as sure as the calculated order and structure."}, "notes": ["The remaining notes are on the crystal's structure and ground state.", "A real form can lie above another if it is made at high pressure or temperature. DFT can also misrank two forms, as r²SCAN puts rutile above anatase, and hcp Co above bcc.", "r²SCAN leaves the 4f electron of trivalent Ce at the Fermi level, which can make an insulator a metal. A partly filled 4f shell has several states in r²SCAN, and a calculation can end in one that is up to 0.1 eV per atom above the lowest.", "r²SCAN can give a metal moments that are too large, or that the real one lacks, and can choose the wrong order."], "caution": "The crystal's structure or ground state is in some doubt; see the notes after the results.", "structure": {"cell": {"a": 7.375, "c": 4.006}, "sites": [["Ce", "3f", 0.4124, 0, 0], ["Pd", "1a", 0, 0, 0], ["Pd", "2d", "1/3", "2/3", 0.5], ["Zn", "3g", 0.7641, 0, 0.5]], "relaxed_in": "r²SCAN", "starting_structure": "a calculated one from the Materials Project"}, "values": {"is_altermagnet": false, "largest_spin_moment_within_a_sphere_μB": 0.95}, "ground_state": {"method": "r²SCAN", "program": "dft", "energy_above_hull_meV_per_atom": 14, "magnetic_order": "antiferromagnetic", "kind_of_order_is_decided_in_this_method": false}, "notes_on_the_results": {"notes": ["In the calculated order, spins are opposed in 1/3 of the Ce–Ce pairs at 3.85 Å and in none at 4.01 Å. The real crystal's pattern can be another.", "It isn't an altermagnet, since a translation takes one spin's atoms to the other's, which makes the two spins' bands the same at every k-point. None of the orders that were searched is one.", "The remaining notes are on the crystal's structure and ground state.", "The crystal lies 14 meV per atom above another structure of this formula, one from the Materials Project in space group Pnma.", "The magnetic order is undecided, since the lowest states are too close to rank with confidence."]}}